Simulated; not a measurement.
{"formula": "HfO2", "space_group": "P2_1/c", "property": "a dopant's or impurity's charge states, levels and formation energy", "of": {"defect": "interstitial Ar"}, "series": ["Guests between the atoms in HfO2 (P2_1/c)", "Ar between the atoms in different crystals"], "results": {"r²SCAN": {"method": {"name": "r²SCAN supercell at one k-point, searched from several starting structures in PBEsol, corrected for its size, and set against HSE06's band edges, with the energies of the states that are stable or nearly so from a larger supercell of 144 atoms", "program": "VASP 6.6.1 for the supercells and the alignment of the band edges, and our DFT code for the host's permittivities, gap in HSE06 and competing phases, with our own scripts for the search, the relaxations and the size correction", "known_error": "As it's run here, against 10 measured levels of interstitials (all in Si or Ge), this method was 0.08 eV off on average, or 7% of the gap (18% at worst), where guessing mid-gap is 27% off. Any that it didn't find in the gap (2) count as at its edge. That passed our mark. The tests of the method as it's run here weren't blind: the calculation, and our rules for which values count, were refined after results on those cases had been seen, though nothing was fitted to them. Formation energies were checked only for 8 interstitial 3d metals in Si, and were 0.43 eV (16%) from measured ones on average, and mostly too low.", "formation_energies": "They are VASP's, all raised by 0.03 eV, which is our DFT code's difference from it on single points at a charge of 0, each with its own elements. That is because VASP's PAW files here are lighter. At a charge of +2 the shifted energy still lies about 0.11 eV above our DFT code's."}, "values": {"host_band_gap_in_HSE06_eV": 5.68, "stable_charges": [2, 0, -1], "transition_levels": [{"charges": "+2/0", "above_valence_band_eV": 1.51, "below_conduction_band_eV": 4.17}, {"charges": "0/-1", "above_valence_band_eV": 5.29, "below_conduction_band_eV": 0.4}], "formation_energy_with_fermi_level_at_valence_band_top_eV": {"+2": 3.78, "+1": 5.5, "0": 6.8, "-1": 12.09, "-2": 18.14}, "formation_energy_with_fermi_level_in_mid_gap_eV": 6.8, "growth_for_these_energies": {"favours_the_defect": "most", "chemical_potentials_from_elements_at_0_K_eV": {"Ar": 0.0}, "in_equilibrium_with": ["elemental Ar"]}, "unpaired_electrons": {"+2": 0, "0": 0, "-1": 1}, "capture_of_a_carrier": {"charge_before": 2, "captures": "electron", "zero_phonon_line_eV": 3.96, "relaxation_energy_eV": null, "mean_phonon_energy_meV": null, "huang_rhys_factor": null, "classical_barrier_to_nonradiative_capture_eV": null, "emission_peak_if_radiative_eV": null, "emission_width_at_300_K_eV": null}, "further_charges_may_be_stable": true}, "bader_charges": {"method": "Bader's partition of r²SCAN's density in our DFT code, on VASP's structures and spins, in units of e. They are usually much smaller than formal charges.", "by_the_cell's_charge": {"+2": {"guest": -0.04, "nearest_neighbours": [{"element": "Hf", "count": 4, "mean_charge": 2.7, "in_the_perfect_crystal": 2.73}, {"element": "O", "count": 9, "mean_charge": -1.29, "in_the_perfect_crystal": -1.37}]}, "0": {"guest": -0.06, "nearest_neighbours": [{"element": "Hf", "count": 3, "mean_charge": 2.71, "in_the_perfect_crystal": 2.73}, {"element": "O", "count": 7, "mean_charge": -1.36, "in_the_perfect_crystal": -1.36}]}, "−1": {"guest": -0.11, "nearest_neighbours": [{"element": "Hf", "count": 3, "mean_charge": 2.59, "in_the_perfect_crystal": 2.73}, {"element": "O", "count": 7, "mean_charge": -1.36, "in_the_perfect_crystal": -1.36}]}}}, "second_code": {"method": "Our DFT code repeated the stable states in r²SCAN as single points on VASP's structures and spins, with its own PAW files and its own energies of the elements. It then searched each for a lower electronic state, with the spin free and the atoms held. The structures, the band edges, any change in a larger supercell and any hydrogen-like estimate are taken from the first calculation, so those aren't checked.", "levels_above_valence_band": {"(+2/0)": {"VASP_eV": 1.51, "dft_eV": 1.57, "difference_as_percent_of_the_gap": 1.0}, "(0/−1)": {"VASP_eV": 5.29, "dft_eV": 5.29, "difference_as_percent_of_the_gap": 0.0}}, "formation_energy_from_the_elements_in_mid_gap": {"VASP_eV": 6.77, "dft_eV": 6.8, "difference_as_percent": 0.4}, "search_by_charge": {"+2": "It found no state more than 0.05 eV lower.", "0": "It found no state more than 0.05 eV lower.", "−1": "It found no state more than 0.05 eV lower."}}, "g0w0": {"method": "Our DFT code ran G₀W₀ from r²SCAN, without spin–orbit coupling, on the host's own cell, with a k-mesh of 3×3×3, and on the defect's closed shells, with the supercell's 72 sites and one k-point. A closed shell's quasiparticle gives the level with the atoms held, and our own code corrects that for the cell's size, taking its charge as a point. VASP's energy of the relaxation that follows is added where an electron leaves, and subtracted where one arrives. A level that takes several electrons at once is the mean of its steps. These levels weren't converged in the cell's size or checked against measurements, and a d or f level can depend strongly on the functional from which G₀W₀ starts.", "host's_gap_eV": 6.11, "levels": {"(+2/0)": {"r²SCAN's_level_as_percent_of_HSE06's_gap": 27, "G₀W₀'s_level_above_its_valence_band_eV": 1.67, "as_percent_of_its_gap": 27, "steps": [{"from_charge": 2, "to_charge": 1, "G₀W₀'s_level_with_the_atoms_held_eV": 5.6, "r²SCAN's_relaxation_energy_eV": 3.37, "doubt": "With the atoms held in the first supercell, the carrier may be mixed with its band, so this relaxation energy isn't settled, and the level is less sure."}, {"from_charge": 0, "to_charge": 1, "G₀W₀'s_level_with_the_atoms_held_eV": 0.17, "r²SCAN's_relaxation_energy_eV": 0.9, "change_in_a_larger_supercell_eV": 0.03}]}, "(0/−1)": {"r²SCAN's_level_as_percent_of_HSE06's_gap": 93, "G₀W₀'s_level_above_its_valence_band_eV": 5.8, "as_percent_of_its_gap": 95, "steps": [{"from_charge": 0, "to_charge": -1, "G₀W₀'s_level_with_the_atoms_held_eV": 6.27, "r²SCAN's_relaxation_energy_eV": 0.44, "change_in_a_larger_supercell_eV": -0.03}]}}}}, "HSE06": {"method": {"name": "HSE06 supercell at one k-point, with the atoms relaxed from where r²SCAN left them after a search in PBEsol, and corrected for its size, with r²SCAN's changes of energy in a larger supercell of 144 atoms", "program": "Our DFT code, after the semilocal runs in VASP 6.6.1, with our own scripts for the search, the relaxations and the size correction", "known_error": "As it's run here, against 9 measured levels of interstitials (all in Si or Ge), this method was 0.13 eV off on average, or 12% of the gap (28% at worst), where guessing mid-gap is 26% off. Any that it didn't find in the gap (2) count as at its edge. That missed our pass mark, since it lacked over a fifth of the levels. It gave no value for 1 more. The tests of the method as it's run here weren't blind: the calculation, and our rules for which values count, were refined after results on those cases had been seen, though nothing was fitted to them."}, "values": {"host_band_gap_eV": 5.72, "stable_charges": [2, 0, -1], "transition_levels": [{"charges": "+2/0", "above_valence_band_eV": 1.64, "below_conduction_band_eV": 4.08}, {"charges": "0/-1", "above_valence_band_eV": 5.47, "below_conduction_band_eV": 0.26}], "further_charges_may_be_stable": true}}, "DD-RSH-CAM": {"method": {"name": "DD-RSH-CAM supercell at one k-point, with the atoms relaxed from where r²SCAN left them after a search in PBEsol, and corrected for its size, with r²SCAN's changes of energy in a larger supercell of 144 atoms", "program": "Our DFT code, after the semilocal runs in VASP 6.6.1, with our own scripts for the search, the relaxations and the size correction", "known_error": "As it's run here, against 9 measured levels of interstitials (all in Si or Ge), this method was 0.23 eV off on average, or 20% of the gap (54% at worst), and mostly too high, where guessing mid-gap is 26% off. Any that it didn't find in the gap (2) count as at its edge. That missed our pass mark, since it lacked over a fifth of the levels. It gave no value for 1 more. The tests of the method as it's run here weren't blind: the calculation, and our rules for which values count, were refined after results on those cases had been seen, though nothing was fitted to them."}, "values": {"host_band_gap_eV": 6.84, "stable_charges": [2, 0, -1], "further_charges_may_be_stable": true, "transition_levels": [{"charges": "+2/0", "above_valence_band_eV": 2.37, "below_conduction_band_eV": 4.47}, {"charges": "0/-1", "above_valence_band_eV": 6.23, "below_conduction_band_eV": 0.61}]}}}, "agreement": "The functionals r²SCAN, HSE06 and DD-RSH-CAM agree that this defect can turn positive (a donor level) or negative (an acceptor level), and that it is stable at a charge of +2, 0 and −1. A level counts here however deep it is, and needn't dope the crystal. Further charges may be stable in each. Of the levels that can be compared, (+2/0) differs most: r²SCAN, HSE06 and DD-RSH-CAM put it 27%, 29% and 35% of the way up their gaps, and differ by 8% of the gap. These results aren't independent: the hybrids start from r²SCAN's structures and spins, or from each other's, and try no other charge, and r²SCAN takes HSE06's band edges.", "formation_energy_from_the_elements_in_mid_gap": {"about": "The guest comes from its element at 0 K, and any atom that it replaces returns to its own, so no compound limits their chemical potentials. The Fermi level is in the middle of HSE06's gap, and each method has its own lowest charge there. The elements have r²SCAN's structures and magnetic orders in each method, but for weak moments and moves worth under 0.05 eV, and any change that r²SCAN found in a larger supercell is added in each. Unless it's noted otherwise, the r²SCAN and rev-vdW-DF2 values are VASP's, shifted by our DFT code's difference from it on single points in r²SCAN. The HSE06 value comes from the same code and supercells as its levels, with no dispersion forces. The rev-vdW-DF2 value comes from single points in VASP on r²SCAN's structures and spins, at each charge within 0.5 eV of the lowest in r²SCAN. HSE06's and rev-vdW-DF2's formation energies haven't been checked against measurements.", "r²SCAN": {"program": "VASP, shifted towards our DFT code", "charge": 0, "energy_eV": 6.8}, "HSE06": {"program": "our DFT code", "charge": 0, "energy_eV": 7.05, "by_charge_with_fermi_level_at_valence_band_top_eV": {"+2": 3.77, "0": 7.05, "−1": 12.52}}, "rev-vdW-DF2": {"program": "VASP, shifted towards our DFT code", "charge": 0, "energy_eV": 6.37}, "agreement": {"on_the_sign": "they agree", "spread_eV": 0.68, "spread_as_percent_of_the_mean_size": 10}}, "explaining_quantities": {"about": "These are for the first supercell, and the charges that came out stable, except those whose energy is only an estimate. Each functional relaxes from the last one's structure, and stops once it's predicted to gain under 8 meV more (16 in r²SCAN, after its first step), so distances may be a few hundredths of an Å off its own minimum, or still the last one's. One k-point can split bonds that should be equal, by as much as 6% for a soft centre in a narrow gap, and so a splitting of that size doesn't show a real distortion. A guest's move off its site may be false too. Orbitals are Kohn–Sham ones at the supercell's one k-point, which misses the band edges, and count from that functional's own valence-band top with no correction for the cell's charge, so they aren't transition levels. The nearest atoms needn't all be bonded.", "host_band_edges_on_r²SCAN's_structure_with_the_mean_potentials_aligned": {"r²SCAN": {"valence_band_top_eV": 0.0, "conduction_band_bottom_eV": 4.55}, "HSE06": {"valence_band_top_eV": -0.7, "conduction_band_bottom_eV": 4.98}}, "host_static_permittivity_in_r²SCAN_principal_values": [14.6, 18.2, 20.1], "r²SCAN": {"moments_and_shares": "within VASP's atomic spheres", "by_charge": {"+2": {"no_atom_moved_in_this_functional": true, "nearest_atoms_Å": {"O": [2.47, 2.54, 2.72, 2.75, 2.8, 2.82, 2.84, 2.87, 2.88], "Hf": [2.51, 2.52, 2.81]}, "largest_move_of_a_host_atom_Å": 1.87, "the_cell's_moment_μB": 0, "highest_filled_orbital": {"eV": -0.16, "percent_on_the_guest": 0}, "lowest_empty_orbital": {"eV": 4.14, "percent_on_the_guest": 0}}, "0": {"no_atom_moved_in_this_functional": true, "nearest_atoms_Å": {"O": [2.33, 2.37, 2.42, 2.47, 2.54, 2.7, 2.71], "Hf": [2.47, 2.59, 2.67]}, "largest_move_of_a_host_atom_Å": 0.67, "the_cell's_moment_μB": 0, "highest_filled_orbital": {"eV": 0.19, "percent_on_the_guest": 9}, "lowest_empty_orbital": {"eV": 4.67, "percent_on_the_guest": 0}}, "-1": {"nearest_atoms_Å": {"O": [2.38, 2.38, 2.44, 2.5, 2.56, 2.71, 2.72], "Hf": [2.5, 2.53, 2.69, 2.95]}, "largest_move_of_a_host_atom_Å": 0.74, "the_cell's_moment_μB": 1, "moment_on_the_guest_μB": -0.01, "highest_filled_orbital": {"eV": 4.34, "percent_on_the_guest": 0}, "lowest_empty_orbital": {"eV": 4.8, "percent_on_the_guest": 0}}}}, "HSE06": {"moments_and_shares": "Hirshfeld's and Voronoi's, in our DFT code", "by_charge": {"+2": {"nearest_atoms_Å": {"O": [2.47, 2.54, 2.72, 2.75, 2.8, 2.84, 2.85, 2.87, 2.87], "Hf": [2.51, 2.52, 2.83]}, "largest_move_of_a_host_atom_Å": 1.88, "the_cell's_moment_μB": 0, "highest_filled_orbital": {"eV": -0.13, "percent_on_the_guest": 0}, "lowest_empty_orbital": {"eV": 5.8, "percent_on_the_guest": 3}}, "0": {"nearest_atoms_Å": {"O": [2.34, 2.37, 2.42, 2.47, 2.55, 2.7, 2.71], "Hf": [2.48, 2.59, 2.67]}, "largest_move_of_a_host_atom_Å": 0.68, "the_cell's_moment_μB": 0, "highest_filled_orbital": {"eV": 0.2, "percent_on_the_guest": 7}, "lowest_empty_orbital": {"eV": 5.85, "percent_on_the_guest": 6}}, "-1": {"nearest_atoms_Å": {"O": [2.38, 2.38, 2.43, 2.49, 2.56, 2.71, 2.72], "Hf": [2.51, 2.51, 2.69, 2.95]}, "largest_move_of_a_host_atom_Å": 0.74, "the_cell's_moment_μB": 1, "moment_on_the_guest_μB": 0.06, "highest_filled_orbital": {"eV": 4.88, "percent_on_the_guest": 6}, "lowest_empty_orbital": {"eV": 5.97, "percent_on_the_guest": 1}}}}, "DD-RSH-CAM": {"moments_and_shares": "Hirshfeld's and Voronoi's, in our DFT code", "by_charge": {"+2": {"nearest_atoms_Å": {"O": [2.46, 2.52, 2.7, 2.74, 2.81, 2.83, 2.84, 2.87, 2.89], "Hf": [2.52, 2.53, 2.82]}, "largest_move_of_a_host_atom_Å": 1.88, "the_cell's_moment_μB": 0, "highest_filled_orbital": {"eV": -0.15, "percent_on_the_guest": 0}, "lowest_empty_orbital": {"eV": 6.92, "percent_on_the_guest": 2}}, "0": {"nearest_atoms_Å": {"O": [2.33, 2.36, 2.42, 2.46, 2.56, 2.69, 2.7], "Hf": [2.49, 2.59, 2.68]}, "largest_move_of_a_host_atom_Å": 0.66, "the_cell's_moment_μB": 0, "highest_filled_orbital": {"eV": 0.2, "percent_on_the_guest": 8}, "lowest_empty_orbital": {"eV": 6.98, "percent_on_the_guest": 6}}, "-1": {"nearest_atoms_Å": {"O": [2.37, 2.38, 2.43, 2.48, 2.57, 2.7, 2.71], "Hf": [2.51, 2.52, 2.69, 2.95]}, "largest_move_of_a_host_atom_Å": 0.72, "the_cell's_moment_μB": 1, "moment_on_the_guest_μB": 0.06, "highest_filled_orbital": {"eV": 5.26, "percent_on_the_guest": 6}, "lowest_empty_orbital": {"eV": 7.08, "percent_on_the_guest": 1}}, "-2": {"is_settled": false, "nearest_atoms_Å": {"O": [2.37, 2.39, 2.41, 2.49, 2.61, 2.67, 2.74], "Hf": [2.49, 2.5, 2.75, 2.9]}, "largest_move_of_a_host_atom_Å": 0.66, "the_cell's_moment_μB": 0, "highest_filled_orbital": {"eV": 5.23, "percent_on_the_guest": 6}, "lowest_empty_orbital": {"eV": 7.03, "percent_on_the_guest": 6}}}}}, "structure": {"host": {"relaxed_in": "r²SCAN", "relaxed_by": "our DFT code", "cell": {"a": 5.113, "b": 5.182, "c": 5.295, "beta": 99.47}, "sites": [["Hf", "4e", 0.2237, 0.0419, 0.2917], ["O", "4e", 0.052, 0.7423, 0.5215], ["O", "4e", 0.4299, 0.1661, 0.6561]], "starting_structure": "a measured one from the Crystallography Open Database"}, "defect_in_r²SCAN": {"supercell_vectors_Å": [[5.978, -5.182, -5.23], [5.978, 5.182, -5.23], [3.385, 0.0, 10.441]], "the_16_nearest_atoms_from_the_guest_by_charge_Å": {"+2": [["O", -1.0, 2.26, -0.14], ["Hf", -2.33, 0.76, 0.53], ["Hf", 1.13, -2.25, -0.05], ["O", 0.34, -1.52, -2.0], ["O", 1.98, -0.93, 1.61], ["O", 1.54, 1.72, 1.49], ["O", -0.5, -1.49, 2.32], ["Hf", 0.59, 0.3, 2.73], ["O", 2.01, 1.62, -1.14], ["O", -1.22, 1.22, 2.26], ["O", -2.61, -0.79, -0.89], ["O", 2.56, -0.91, -0.96], ["Hf", 1.4, 0.16, -2.59], ["O", -0.4, 1.2, -2.74], ["O", -0.77, -2.93, -0.14], ["Hf", 3.19, 0.62, 0.47]], "0": [["O", -0.75, -1.38, 1.72], ["O", -1.26, 1.96, 0.49], ["O", 1.96, 1.24, -0.69], ["Hf", 1.22, -0.27, -2.13], ["O", 0.09, -1.97, -1.49], ["O", -0.56, 0.86, -2.33], ["Hf", -2.3, 0.14, 1.17], ["Hf", 0.7, -2.5, 0.62], ["O", 2.31, -1.33, -0.39], ["O", 1.34, 1.29, 1.98], ["Hf", 0.66, 2.82, 0.65], ["O", -2.81, -1.31, -0.34], ["Hf", 2.97, 0.18, 1.01], ["O", 1.81, -1.37, 2.22], ["Hf", 0.25, -0.34, 3.26], ["Hf", -1.79, 2.35, -1.54]], "-1": [["O", -1.25, 1.97, 0.47], ["O", -0.71, -1.49, 1.72], ["O", 1.98, 1.23, -0.71], ["O", 0.11, -1.99, -1.5], ["Hf", 1.24, -0.29, -2.15], ["Hf", -2.26, 0.1, 1.12], ["O", -0.53, 0.84, -2.36], ["Hf", 0.72, -2.52, 0.6], ["O", 1.36, 1.27, 1.96], ["O", 2.33, -1.35, -0.41], ["Hf", 0.68, 2.8, 0.63], ["O", -2.74, -1.38, -0.41], ["Hf", 2.98, 0.16, 0.98], ["O", 1.84, -1.38, 2.2], ["Hf", 0.25, -0.36, 3.22], ["Hf", -1.76, 2.32, -1.55]]}}}, "notes": {"on all the methods": ["Where this defect is positive or negative, the Ar atom itself probably stays neutral, and the carriers lie mostly on the host's atoms, so those levels aren't Ar's own. It wasn't tested whether the same distortion would hold them without the Ar, and no barrier to it was calculated.", "Charges from +2 to −2 were calculated, in a supercell of 72 atoms whose images lie 9.5 Å apart. There, at one mean-value k-point, away from Γ, VASP relaxed 72 defect structures with PBEsol, and then, with r²SCAN, the best at each charge that the defect held. A relaxation stops, often at its first step in the second functional, once it is predicted to gain under 4 meV more in the first or 8 meV in the second (16 after its first step), and that gain is counted. One that runs out of steps may have up to 50 meV left. The size correction (after Kumagai and Oba) uses a static permittivity of 15 to 20 by axis. Of the structures in PBEsol, 48 began from random places, at charges of +2, +1, 0 and −1, and two of these came to no usable end. Where PBEsol left other forms near the best there, the lowest few were relaxed in r²SCAN too. That stage found no clearly lower state that is counted. Since the first supercell's size can decide between close structures, one more of them, at a charge of +2, was relaxed in r²SCAN in a larger one too. No clearly lower state came of that.", "Only its likeliest places and some random ones were calculated, so a lower one may have been missed.", "A guest that takes a host atom's site, and leaves that atom between the others, can count as this defect too, but the search often misses such forms. The values aren't compared with those of the two as separate defects, which may cost less.", "Only the nearest neighbours are listed, so longer bonds may be left out.", "Every value leaves out spin–orbit coupling, which in r²SCAN hardly changes the host's gap.", "The host was relaxed with its symmetry kept. On a coarser k-mesh that both codes took, VASP's gap with the supercell's PAW files differs from our DFT code's in HSE06 by −0.087 eV (−1.5%), and in DD-RSH-CAM by −0.165 eV (−2.4%). The conduction-band bottom is set by our DFT code's gap, so depths below it from VASP's cells would change by as much against VASP's own.", "DD-RSH-CAM's share of exact exchange comes from the electronic permittivity in r²SCAN, and wasn't made self-consistent. Fitted to the screening in the random-phase approximation on r²SCAN's bands, its inverse range is 1.51 Å⁻¹.", "The search can still miss a lower structure. In 91 settled defects of a random sample, twelve further random starting structures at each charge that they held lowered the least energy at some Fermi level by over 0.1 eV in 11, in r²SCAN's first supercell. The median of those falls was 0.4 eV (17% of the gap), and the largest 1.9 eV. Counting unstable charges too, 27 of 424 states fell by over 0.1 eV. This record's values include no such further random structures.", "To scale any error here, 0.1 eV is 1.8% of this crystal's gap in HSE06. The tests and other runs of ours that the methods' notes cite mostly used earlier builds of the programs."], "on r²SCAN": ["Aligned by the mean electrostatic potential, HSE06's valence-band top lies 0.70 eV below r²SCAN's, and its conduction-band bottom 0.43 eV above r²SCAN's, whose gap is 4.55 eV with the supercell's settings. Unless it is said below, a deep level stays put while those edges move, so its depth changes by that edge's shift.", "With r²SCAN, VASP also relaxed the states that are stable or nearly so in a larger supercell, of 144 atoms whose images lie 12.4 Å apart, and corrected them likewise. That changed their energies by +0.02 eV at +2, +0.02 eV at +1, +0.05 eV at 0 and +0.02 eV at −1. The results include those changes, while the structures and the relaxation that follows a capture are the first cell's. Any other charge takes the change of the nearest one that was repeated. Counting from the valence-band top, the first cell alone gave (+2/0) at 1.50 eV; (0/−1) at 5.31 eV.", "Where one more hole or electron leaves the structure and the other spins much as they were, the number of such carriers that are taken to move with their band edge grows by at most one, and beyond the stable charges it doesn't fall. ", "The level (+2/0) takes more than one electron at once (negative U), and there the charge +1 lies 0.22 eV higher.", "At a charge of 0, it has 7 O at 2.33 to 2.71 Å and 3 Hf at 2.47 to 2.67 Å. At a charge of −1, with one unpaired electron and 51% of the atoms' spin on one Hf, it has 7 O at 2.38 to 2.72 Å and 3 Hf at 2.50 to 2.69 Å, and one O atom has moved 0.7 Å away from it. At a charge of +2, it has 9 O at 2.47 to 2.88 Å and 4 Hf at 2.51 to 2.95 Å, and one O atom has moved 1.9 Å away from it, and two O have formed a bond of 1.52 Å.", "At a charge of +2 the defect can capture an electron from the conduction-band bottom, which frees 3.96 eV. The atoms then move, by 7.6 amu^½ Å in mass-weighted distance. Any error in HSE06's gap passes into these energies. This capture is at the level (+2/+1), 1.73 eV above the valence-band top and 3.96 eV below the conduction-band bottom. That isn't among the levels above, since the state at a charge of +1 misses being stable by 0.22 eV where it comes nearest. In that state, with one unpaired electron and 60% of the atoms' spin on one O, it has 7 O at 2.26 to 2.73 Å and 3 Hf at 2.58 to 2.61 Å, and one O atom has moved 0.8 Å away from it. With the atoms held, the captured electron's level lies near its band as the supercell's own run has that, which needn't be at the edge from which these energies count. So it may be mixed with that band's states, which would weaken the forces, and the relaxation energy, the phonons' energy, the Huang–Rhys factor, the barrier and any emission aren't settled. In our tests of an earlier version of this method in GaN, emission peaks were 0.15 to 0.9 eV too low, or 4 to 26% of its gap.", "At a charge of −2, where it isn't stable, the last carriers may be the band's own, which only so small a cell holds near the defect. The level (0/−1) lies inside r²SCAN's own conduction band, and would leave the gap if it moved with that edge to HSE06's. HSE06 often makes so wide a gap too narrow, by a few tenths of an eV or, in the widest, by over 2 eV, so levels may lie further from one edge or both than is given, and one just inside the true gap may be missed. The edges' error also passes into the formation energies of charged states, and of those with a shallow or localised carrier.", "The search didn't go past a charge of +2, at which two O are bonded to each other. Such a state can often take a further hole, so a higher charge may be stable.", "At a charge of +2, some of the holes are in a bond between the host's own O atoms. In r²SCAN the lowest such bond that we found in the perfect crystal, calculated likewise, has its own level (+2/0) 0.30 eV above the valence-band top. To move two of the defect's holes into one far away would cost 2.42 eV at +2.", "The chemical potentials rest on energies at 0 K in r²SCAN, by our DFT code, of the elements, the host and any competing phases, each relaxed within its symmetry and searched for lower magnetic states in small cells. Those phases were picked from lists of known and predicted crystals by earlier calculations and learned potentials' estimates, so one may have been missed. Unmeasured cells that seem to be only the host with a little of the guest weren't counted.", "Between the charges +2 and 0 this Ar's Bader charge changes by only 0.02 e, so the carriers that make that difference probably lie mostly on the host's atoms.", "Between the charges 0 and −1 this Ar's Bader charge changes by only 0.05 e, so the carriers that make that difference probably lie mostly on the host's atoms."], "on HSE06": ["Our DFT code then relaxed the perfect cell and five of the defect's structures in HSE06, on the same lattice. The perfect cell's atoms hardly moved. The valence-band top and the gap of 5.72 eV are HSE06's by our DFT code for the crystal's own cell, whose atoms were relaxed likewise, but on a k-mesh and with its symmetry kept. That widened the gap by 0.04 eV.", "At each structure's end our DFT code searched for a lower electronic state, with the net spin free. The atoms were held in that search, so it can miss a state that is lower only once they have moved. For the states that count it found none more than 0.03 eV lower.", "With r²SCAN, VASP also relaxed the states that are stable or nearly so in a larger supercell, of 144 atoms whose images lie 12.4 Å apart, and corrected them likewise. That changed their energies by +0.02 eV at +2, +0.02 eV at +1, +0.05 eV at 0 and +0.02 eV at −1. HSE06 wasn't run in that cell, and its energies at those charges are given the same changes. Any other charge takes the change of the nearest one that was repeated.", "As the Fermi level rises through the gap, the defect's charge goes from +2 to 0, then −1. (+2/0) lies 1.64 eV above the valence-band top and 4.08 eV below the conduction-band bottom. It takes more than one electron at once (negative U), and there the charge +1 lies 0.38 eV higher. (0/−1) lies 5.47 eV above the valence-band top and 0.26 eV below the conduction-band bottom.", "Counting from the valence-band top, the study from r²SCAN's energies, in HSE06's gap of 5.68 eV on r²SCAN's structure, has (+2/0) at 1.51 eV; (0/−1) at 5.29 eV.", "At a charge of 0, it has 7 O at 2.34 to 2.71 Å and 3 Hf at 2.48 to 2.67 Å. At a charge of −1, with one unpaired electron and 46% of the atoms' spin on one Hf, it has 7 O at 2.38 to 2.72 Å and 3 Hf at 2.51 to 2.69 Å, and one O atom has moved 0.7 Å away from it. At a charge of +2, it has 10 O at 2.47 to 3.00 Å and 4 Hf at 2.51 to 2.93 Å, and one O atom has moved 1.9 Å away from it, and two O have formed a bond of 1.46 Å.", "The defect's own relaxation in HSE06 gained 0.05 eV at +2, 0.01 eV at +1, 0.00 eV at 0, 0.01 eV at −1 and 0.05 eV at −2.", "The following capture's numbers are only for information, and aren't settled, since one of its two states isn't counted as stable. At a charge of +2 the defect can capture an electron from the conduction-band bottom, which frees 3.70 eV. The atoms then move, by 7.4 amu^½ Å in mass-weighted distance, and give 3.64 eV to phonons, so the emission peaks at 0.06 eV. Of that relaxation, 0.28 eV is the correction for the cell's size, mostly for the ions' polarisation beyond it. The motion and its forces are only those within the cell. By the forces that set off that motion, the phonons' mean energy is 14 meV, and so the Huang–Rhys factor is 253. That makes the band 0.54 eV wide at half its height in the cold, and 1.03 eV at 300 K. The two states' parabolas cross 0.00 eV up, which is the classical barrier to capture without light. Any error in HSE06's gap passes into these energies. This capture is at the level (+2/+1), 2.02 eV above the valence-band top and 3.70 eV below the conduction-band bottom. That isn't among the levels above, since the state at a charge of +1 misses being stable by 0.38 eV where it comes nearest. In that state, with one unpaired electron and 66% of the atoms' spin on one O, it has 7 O at 2.25 to 2.73 Å and 3 Hf at 2.57 to 2.60 Å, and one O atom has moved 0.8 Å away from it.", "HSE06 often makes so wide a gap too narrow, by a few tenths of an eV or, in the widest, by over 2 eV, so levels may lie further from one edge or both than is given, and one just inside the true gap may be missed.", "The search didn't go past a charge of +2, at which two O are bonded to each other. Such a state can often take a further hole, so a higher charge may be stable.", "At a charge of +2, some of the holes are in a bond between the host's own O atoms. In HSE06 the lowest such bond that we found in the perfect crystal, calculated likewise, has its own level (+2/0) 0.48 eV above the valence-band top. To move two of the defect's holes into one far away would cost 2.33 eV at +2."], "on DD-RSH-CAM": ["Our DFT code then relaxed the perfect cell and six of the defect's structures in DD-RSH-CAM, on the same lattice. The perfect cell's atoms moved by up to 0.02 Å, which gained 0.04 eV, and the defect's structures were given the same moves beforehand. The valence-band top and the gap of 6.84 eV are DD-RSH-CAM's by our DFT code for the crystal's own cell, whose atoms were relaxed likewise, but on a k-mesh and with its symmetry kept. That widened the gap by 0.09 eV. DD-RSH-CAM's share of exact exchange falls from 100% at short range to 22% at long range, which is the inverse of the crystal's electronic permittivity, and is half way between at 0.3 Å. Where a band edge is made of d levels whose shell isn't full, DD-RSH-CAM's gap can be far too wide: by 1 to 3 eV in the monoxides from MnO to NiO (Liu et al., 2020, J. Phys.: Condens. Matter 32, 015502). In our tests it is 0.7 eV too wide in TiO₂, whose shell is empty, and in LiCoO₂, whose cobalt has no moment, it is 6.5 eV where HSE06 gives 4.2.", "A charge of −2 isn't counted, since its last carriers may belong to the host, and stay near the defect only in so small a cell. But it may be a real state of the defect.", "At each structure's end our DFT code searched for a lower electronic state, with the net spin free. The atoms were held in that search, so it can miss a state that is lower only once they have moved. For the states that count it found none more than 0.03 eV lower.", "With r²SCAN, VASP also relaxed the states that are stable or nearly so in a larger supercell, of 144 atoms whose images lie 12.4 Å apart, and corrected them likewise. That changed their energies by +0.02 eV at +2, +0.02 eV at +1, +0.05 eV at 0 and +0.02 eV at −1. DD-RSH-CAM wasn't run in that cell, and its energies at those charges are given the same changes. Any other charge takes the change of the nearest one that was repeated.", "As the Fermi level rises through the gap, the defect's charge seems to go from +2 to 0, then −1, then −2. (+2/0) lies 2.37 eV above the valence-band top and 4.47 eV below the conduction-band bottom. It takes more than one electron at once (negative U), and there the charge +1 lies 0.25 eV higher. (0/−1) lies 6.23 eV above the valence-band top and 0.61 eV below the conduction-band bottom. (−1/−2) isn't settled, and came out 6.56 eV above the valence-band top and 0.28 eV below the conduction-band bottom.", "Counting from the valence-band top, the study from r²SCAN's energies, in HSE06's gap of 5.7 eV, has (+2/0) at 1.51 eV; (0/−1) at 5.29 eV. That puts (+2/0) 4.17 eV and (0/−1) 0.40 eV below HSE06's conduction-band bottom.", "At a charge of 0, it has 7 O at 2.33 to 2.70 Å and 3 Hf at 2.49 to 2.68 Å. At a charge of −1, with one unpaired electron and 50% of the atoms' spin on one Hf, it has 7 O at 2.37 to 2.71 Å and 3 Hf at 2.51 to 2.69 Å, and one O atom has moved 0.7 Å away from it. At a charge of +2, it has 9 O at 2.46 to 2.89 Å and 4 Hf at 2.52 to 2.95 Å, and one O atom has moved 1.9 Å away from it, and two O have formed a bond of 1.44 Å. At a charge of −2, it has 7 O at 2.37 to 2.74 Å and 3 Hf at 2.49 to 2.75 Å.", "The defect's own relaxation in DD-RSH-CAM gained 0.09 eV at +2, 0.05 eV at +1, 0.01 eV at 0, 0.03 eV at −1 and 0.08 eV at −2.", "The following capture's numbers are only for information, and aren't settled, since one of its two states isn't counted as stable. At a charge of +2 the defect can capture an electron from the conduction-band bottom, which frees 4.22 eV. Its luminescence isn't settled, since a carrier has a wide orbital, which in so small a cell gains too much by exchange with itself, so these numbers are only for information. The atoms then move, by 7.4 amu^½ Å in mass-weighted distance, and give 3.87 eV to phonons, so the emission peaks at 0.36 eV. Of that relaxation, 0.28 eV is the correction for the cell's size, mostly for the ions' polarisation beyond it. The motion and its forces are only those within the cell. By the forces that set off that motion, the phonons' mean energy is 14 meV, and so the Huang–Rhys factor is 275. That makes the band 0.55 eV wide at half its height in the cold, and 1.07 eV at 300 K. The two states' parabolas cross 0.01 eV up, which is the classical barrier to capture without light. Any error in DD-RSH-CAM's gap passes into these energies. This capture is at the level (+2/+1), 2.62 eV above the valence-band top and 4.22 eV below the conduction-band bottom. That isn't among the levels above, since the state at a charge of +1 misses being stable by 0.25 eV where it comes nearest. In that state, with one unpaired electron and 74% of the atoms' spin on one O, it has 5 O at 2.21 to 2.69 Å and 3 Hf at 2.58 to 2.62 Å, and one O atom has moved 0.8 Å away from it.", "That near the conduction-band bottom, and at so high a charge, (−1/−2) may not lie in the gap at all, given the error of the correction for the cell's size.", "At a charge of +2, some of the holes are in a bond between the host's own O atoms. In DD-RSH-CAM the lowest such bond that we found in the perfect crystal, calculated likewise, has its own level (+2/0) 1.22 eV above the valence-band top. To move two of the defect's holes into one far away would cost 2.31 eV at +2."]}, "run_times": ["HSE06 single point, with a search for lower states, in our DFT code (72 atoms): 380 s on 8 vCPUs (AMD EPYC).", "HSE06 relaxation, with a search for lower states, in our DFT code (72 atoms): 234 s on 8 vCPUs (AMD EPYC).", "HSE06 band edges of the host in our DFT code (12 atoms): 18 s on 16 vCPUs (AMD EPYC).", "HSE06 relaxation of the host's own cell in our DFT code (12 atoms): 77 s on 8 vCPUs (AMD EPYC).", "HSE06 band edges of the host in our DFT code (12 atoms): 34 s on 8 vCPUs (AMD EPYC).", "HSE06 relaxation, with a search for lower states, in our DFT code, 4 runs (73 atoms): 23 to 46 s each on one H200.", "HSE06 relaxation, with a search for lower states, in our DFT code (73 atoms): 27 s on one H100.", "DD-RSH-CAM single point, with a search for lower states, in our DFT code (72 atoms): 658 s on 8 vCPUs (AMD EPYC).", "DD-RSH-CAM relaxation, with a search for lower states, in our DFT code (72 atoms): 457 s on 8 vCPUs (AMD EPYC).", "DD-RSH-CAM band edges of the host in our DFT code (12 atoms): 44 s on 16 vCPUs (AMD EPYC).", "DD-RSH-CAM relaxation of the host's own cell in our DFT code (12 atoms): 110 s on 8 vCPUs (AMD EPYC).", "DD-RSH-CAM band edges of the host in our DFT code (12 atoms): 155 s on 8 vCPUs (Intel Xeon).", "DD-RSH-CAM relaxation, with a search for lower states, in our DFT code, 4 runs (73 atoms): 32 to 76 s each on one H200.", "DD-RSH-CAM relaxation, with a search for lower states, in our DFT code, 2 runs (73 atoms): 45 to 57 s each on one H100.", "HSE06 single point, with a search for lower states, in our DFT code (73 atoms): 27 s on one H100.", "DD-RSH-CAM single point, with a search for lower states, in our DFT code (73 atoms): 41 s on one H200.", "HSE06 single point of a reference in our DFT code (1 atoms): 6 s on 8 vCPUs (AMD EPYC).", "r²SCAN single point, with a search for lower states, in our DFT code, 4 runs (72 to 73 atoms): 57 to 95 s each on 8 vCPUs (AMD EPYC, Intel Xeon).", "r²SCAN single point of a reference in our DFT code (1 atoms): 6 s on 8 vCPUs (Intel Xeon).", "G₀W₀ of the host in our DFT code (12 atoms): 7 s on 32 vCPUs (AMD EPYC).", "G₀W₀ of a doped supercell in our DFT code, 2 runs (73 atoms): 87 to 88 s each on 16 vCPUs (AMD EPYC)."]}